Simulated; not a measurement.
{"formula": "La3PdGa3Ge2", "space_group": "P-62m", "property": "Bader charges", "method": {"name": "r²SCAN, with Bader's analysis of the density", "program": "our DFT code", "known_error": "In our tests on over 100 crystals, our DFT code's and VASP's mean charges of an element differed by 0.01 e in the median, and by about 0.3 e at most, in perchlorates, where our DFT code's match a calculation with all the electrons."}, "notes": ["A Bader charge is not an oxidation state: in a salt it's usually smaller, and in an alloy it also counts how the atoms share the space.", "Our own script averages the atoms' charges, and gives any maximum of the density on a bond between two like atoms of a non-metal or metalloid to those atoms.", "Electrons between the atoms, as in an electride, count as an atom's unless the density has a maximum there."], "structure": {"cell": {"a": 7.329, "c": 4.409}, "sites": [["La", "3f", 0.4087, 0, 0], ["Pd", "1a", 0, 0, 0], ["Ga", "3g", 0.7763, 0, 0.5], ["Ge", "2d", "1/3", "2/3", 0.5]], "relaxed_in": "r²SCAN", "starting_structure": "a calculated one from the Alexandria database"}, "values": {"mean_charges_e": {"La": 1.4, "Pd": -1.03, "Ga": -0.2, "Ge": -1.29}, "mean_basin_volumes_Å3": {"La": 22.8, "Pd": 22.1, "Ga": 20.4, "Ge": 26.8}}, "ground_state": {"method": "r²SCAN", "program": "our DFT code", "energy_above_hull_meV_per_atom": 91, "magnetic_order": "none"}, "run_times": {"this_property": ["Our DFT code, r²SCAN single point with Bader charges (9 atoms, 539 k-points): 40 s on 4 vCPUs (AMD EPYC)."]}}